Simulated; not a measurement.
{"formula": "PbTiO3", "space_group": "P4mm", "property": "point defect", "of": {"defect": "Nb on Ti's site"}, "method": {"name": "HSE06 supercell at one k-point, with the atoms relaxed from where r²SCAN left them after a search in PBEsol, and corrected for its size, with r²SCAN's changes of energy in a larger supercell of 125 atoms", "program": "VASP 6.6.1, with our DFT code for the band gap and the permittivities, and pydefect 0.10.1 for the correction", "known_error": "Twenty donors' levels were 0.13 eV from measured ones on average, but the eight deeper than 0.1 eV were 0.3 off and the worst 1.2; those tests had no larger supercell and no relaxation in the hybrid."}, "notes": ["Charges from +1 to −1 were calculated, in a supercell of 60 atoms whose images lie 9.7 Å apart. There, at one mean-value k-point, away from Γ, VASP relaxed eight defect structures with PBEsol, and then, with r²SCAN, the best at each charge that the defect held. A relaxation stops, often at its first step in the second functional, once it is predicted to gain under 4 meV more in the first or 8 meV in the second, and that gain is counted. One that runs out of steps may have up to 50 meV left. The size correction (after Kumagai and Oba) uses a static permittivity of 17 to 52 by axis.", "Where Nb has a partly filled d or f shell, its levels are less sure, since its starting structures and spins are r²SCAN's, and a hybrid too can misplace such a shell.", "Only the nearest neighbours are listed, so longer bonds may be left out.", "In such a compound of Pb and Ti, HSE06's gap may be too wide as well as too narrow, and the levels' depths err with it.", "The remaining notes are on the crystal's structure and ground state.", "The gap in r²SCAN is typically 20 to 30% too narrow, by our tests."], "caution": "Some of these results are doubtful; see the notes after them.", "values": {"host_band_gap_eV": 3.12, "stable_charges": [1, 0], "further_charges_may_be_stable": true, "transition_levels": [{"charges": "+1/0", "above_valence_band_eV": 2.52, "below_conduction_band_eV": 0.6}], "capture_of_a_carrier": {"charge_before": 0, "captures": "hole", "zero_phonon_line_eV": 2.52, "relaxation_energy_eV": 0.5, "mean_phonon_energy_meV": 86, "huang_rhys_factor": 5.8, "classical_barrier_to_nonradiative_capture_eV": 2.05, "emission_peak_if_radiative_eV": 2.02, "emission_width_at_300_K_eV": 0.51}}, "structure": {"cell": {"a": 3.842, "c": 4.486}, "sites": [["Pb", "1a", 0, 0, 0], ["Ti", "1b", 0.5, 0.5, 0.4515], ["O", "1b", 0.5, 0.5, 0.8397], ["O", "2c", 0.5, 0, 0.3486]], "relaxed_in": "r²SCAN", "starting_structure": "a measured one from the Crystallography Open Database"}, "ground_state": {"method": "r²SCAN", "program": "our DFT code", "energy_above_hull_meV_per_atom": 0, "magnetic_order": "none"}, "notes_on_the_results": {"notes": ["VASP then relaxed the perfect cell and two of the defect's structures in HSE06, on the same lattice. The perfect cell's atoms moved by up to 0.03 Å, which gained 0.11 eV, and the defect's structures were given the same moves beforehand. The valence-band top is the perfect cell's highest level, moved by r²SCAN's step from its k-point to the true top. The gap of 3.12 eV is HSE06's by our DFT code on r²SCAN's structure, plus the 0.06 eV by which relaxing widened it at the cell's k-point. These values leave out spin–orbit coupling, which narrows the ground state's gap by 0.02 eV.", "With r²SCAN, VASP also relaxed the states that are stable or nearly so in a larger supercell, of 125 atoms whose images lie 12.4 Å apart, and corrected them likewise. That changed their energies by 0.00 eV at +1 and −0.18 eV at 0. HSE06 wasn't run in that cell, and its energies at those charges are given the same changes. A still larger cell might move a level by up to as much again, either way.", "As the Fermi level rises through the gap, the defect's charge goes from +1 to 0. (+1/0) lies 2.52 eV above the valence-band top and 0.60 eV below the conduction-band bottom. No negative state was found to be stable in the gap (but no starting structure put a second electron into the first one's distortion).", "Counting from the valence-band top, the study from r²SCAN's energies, in HSE06's gap of 3.06 eV on r²SCAN's structure, has (+1/0) at 2.80 eV. That study's energy at a charge of 0 isn't plain r²SCAN's, whose self-interaction tends to spread a carrier. The trapped electron's energy is taken from its orbital, as calculated in the same structure without that carrier.", "At a charge of +1, it has 5 O at 1.81 to 1.98 Å, where Ti had 5 O at 1.71 to 1.98 Å. At a charge of 0, with one unpaired electron and 43% of the atoms' spin on one Nb, it has 5 O at 1.82 to 2.03 Å, where Ti had 5 O at 1.71 to 1.98 Å.", "The defect's own relaxation in HSE06 gained 0.00 eV at +1 and 0.17 eV at 0.", "At a charge of 0 the defect can capture a hole from the valence-band top, which frees 2.52 eV. The atoms then move, by 1.0 amu^½ Å in mass-weighted distance, and give 0.50 eV to phonons, so the emission peaks at 2.02 eV. Of that relaxation, 0.28 eV is the correction for the cell's size, mostly for the ions' polarisation beyond it. The motion and its forces are only those within the cell. By the forces that set off that motion, the phonons' mean energy is 86 meV, and so the Huang–Rhys factor is 5.8. That makes the band 0.49 eV wide at half its height in the cold, and 0.51 eV at 300 K. The two states' parabolas cross 2.1 eV up, which is the classical barrier to capture without light. Any error in HSE06's gap passes into these energies. Stiff modes rule the phonons' mean energy, so the Huang–Rhys factor is a lower bound. In our one test, HSE06 put the emission of C in GaN 0.6 eV too low.", "The remaining notes are on the crystal's structure and ground state.", "Its cell's c ends 8% longer than in the measured structure from which it began, which is beyond the usual error."]}, "run_times": {"this_property": ["Our DFT code, r²SCAN single point, 2 runs (5 atoms): 3 s (150 k-points) and 5 s (588 k-points) on 4 vCPUs (AMD EPYC).", "Our DFT code, HSE06 single point with band energies (5 atoms, 180 k-points, bands at 2 k-points): 19 s on 16 vCPUs (AMD EPYC).", "Our DFT code, r²SCAN single point with band energies (5 atoms, 256 k-points, bands at 4 k-points): 7 s on 4 vCPUs (Intel Xeon).", "Our DFT code, r²SCAN DFPT Γ-point phonons, permittivity and Born charges with their ground state (5 atoms, 150 k-points, further k-points of its own for the field's response): 19 s on 4 vCPUs (Intel Xeon 6975P-C).", "pydefect, finite-size charge corrections, 20 runs: 1 to 3 s each on 4 vCPUs, summing to 43 s.", "Its runs, timed or not, include those on the perfect crystal, and the semilocal search for the defect's structures."]}}